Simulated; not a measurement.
{"formula": "V2Co3Ga3", "space_group": "Immm", "property": "relaxed structure and formation energy", "method": {"name": "r²SCAN", "program": "dft", "known_error": "On magnetic metals in our tests, it missed measured formation enthalpies by 0.08 eV per atom and volumes by 2% on average. Its competing phases and elements may have used any of our builds. Put on one zero, their energies agreed within 0.13 meV per atom in nine of ten, but about one magnetic run in fifty ended in another state."}, "notes": ["A learned potential took the relaxation's first steps, and DFT finished it. No distortion of lower symmetry was looked for, except any that an order of spins or orbitals brings, so the crystal may be unstable against one.", "The hull is built from a list of measured and predicted phases of these elements, in the same method. Most of those were relaxed by a learned potential and then loosely by DFT, which in a few left the potential's cell as it was.", "In our tests the cohesive energies of 22 transition metals missed by 0.4 eV per atom on average, and a compound carries its elements' errors in proportion.", "The states at the Fermi level are averaged over about 0.1 eV.", "A label such as Co1 counts that element's sites, in the structure's order.", "The formation energy is relative to bcc V, ferromagnetic fcc Co (lower in r²SCAN than its usual form) and α-Ga.", "Our list of phases has no other structure of this formula, so none was compared.", "r²SCAN puts the magnetic metals Cr, Fe and Co too low in energy beside many of their compounds, so one that has been made can seem unstable, most of all where that element is among its competing phases. In our tests, the formation energies of CoSb, Co₂P, Zr₂Co, HfCo₂, FeGe, FeSi and Cr₃Si lay about 0.1 to 0.2 eV per atom above measured ones, but those of Pt's alloys with Cr or Fe (CrPt₃, FePt, FePt₃ and Fe₃Pt) lay about as far below.", "r²SCAN can give a metal moments that are too large, or that the real one lacks, and can choose the wrong order."], "values": {"formation_energy_eV_per_atom": -0.208, "energy_above_hull_meV_per_atom": 103, "cohesive_energy_eV_per_atom": 4.21, "band_gap_eV": 0.0, "states_at_fermi_level_per_eV_per_atom": 0.39, "unenhanced_sommerfeld_coefficient_mJ_per_K2_per_mol_of_atoms": 0.93, "density_g_per_cm3": 8.36, "volume_Å3_per_atom": 12.11, "magnetic_order": "antiferromagnetic", "kind_of_order_is_decided_in_this_method": true, "net_moment_μB_per_formula_unit": 0.0, "dimensions_of_bonding": 3, "is_polar": false, "nearest_neighbours_Å": {"Co–Ga": 2.48, "V–V": 2.49}, "neighbours": {"V": "6 V (4 at 2.49 and 2 at 2.97 Å), 4 Co (2 at 2.50 and 2 at 2.96 Å) and 4 Ga (2 at 2.62 and 2 at 2.80 Å)", "Co1": "8 Ga (4 at 2.48 and 4 at 2.52 Å) and 4 Co at 2.82 Å", "Co2": "6 Ga (4 at 2.48 and 2 at 2.49 Å), 4 V (2 at 2.50 and 2 at 2.96 Å) and 4 Co (2 at 2.82 and 2 at 2.97 Å)", "Ga1": "8 Co (4 at 2.48 and 4 at 2.49 Å) and 4 Ga at 2.84 Å", "Ga2": "6 Co (4 at 2.48 and 2 at 2.52 Å), 4 V (2 at 2.62 and 2 at 2.80 Å) and 2 Ga at 2.84 Å"}, "lowest_mixture_of_other_formulas": [{"formula": "Co2VGa", "space_group": "Fm-3m", "share_of_atoms": 0.727, "formation_energy_eV_per_atom": -0.318, "structure_is_from": "the Materials Project"}, {"formula": "V2Ga5", "space_group": "P4/mbm", "share_of_atoms": 0.239, "formation_energy_eV_per_atom": -0.305, "structure_is_from": "the Materials Project"}, {"formula": "CoGa2", "space_group": "P4/mmm", "share_of_atoms": 0.034, "formation_energy_eV_per_atom": -0.204, "structure_is_by_analogy": true}], "energy_above_that_mixture_meV_per_atom": 103}, "structure": {"cell": {"a": 2.974, "b": 3.976, "c": 16.39}, "sites": [["V", "4i", 0, 0, 0.2556], ["Co", "2a", 0, 0, 0], ["Co", "4j", 0.5, 0, 0.3782], ["Ga", "2c", 0.5, 0.5, 0], ["Ga", "4j", 0.5, 0, 0.1241]], "relaxed_in": "r²SCAN", "before_relaxation": {"source": "a calculated one from the Alexandria database", "space_group": "Immm", "cell": {"a": 2.992, "b": 3.984, "c": 16.51}, "sites": [["V", "4i", 0, 0, 0.2547], ["Co", "2a", 0, 0, 0], ["Co", "4j", 0.5, 0, 0.3765], ["Ga", "2c", 0.5, 0.5, 0], ["Ga", "4j", 0.5, 0, 0.1235]]}}, "notes_on_the_results": {"notes": ["The relaxed crystal is itself among the listed phases, one from Alexandria."]}, "run_times": {"relaxation_and_ground_state": ["The learned potential PET-OMat, first guess at the structure, which DFT may not use (8 atoms): 8 s on 4 vCPUs (Intel Xeon).", "r²SCAN single point, 5 runs (8 atoms): from 10 s (512 k-points, light settings) to 34 s (512 k-points, spin-polarised, light settings) on 4 vCPUs (AMD EPYC), summing to 96 s.", "r²SCAN single point, 13 runs (spin-polarised): from 13 s (8 atoms, 800 k-points, light settings) to 58 s (16 atoms, 256 k-points, light settings) on 16 vCPUs (AMD EPYC), summing to 5.7 min.", "r²SCAN relaxation, 5 runs (spin-polarised, 6 steps): from 15 s (8 atoms, 480 k-points) to 30 s (16 atoms, 200 k-points) on 16 vCPUs (AMD EPYC), summing to 1.9 min.", "r²SCAN single point with band energies (16 atoms, 600 k-points, bands at 234 k-points, spin-polarised): 50 s on 16 vCPUs (AMD EPYC).", "Together these used 2.4 vCPU-hours."]}}